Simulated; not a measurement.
{"formula": "Cd2SnSiP4", "space_group": "I-4", "property": "relaxed structure and formation energy", "method": {"name": "r²SCAN", "program": "dft", "known_error": "On compounds other than oxides and halides in our tests, it missed measured formation enthalpies by 0.06 eV per atom and volumes by 1.6% on average. Its competing phases and elements may have used any of our builds. Put on one zero, their energies agreed within 0.13 meV per atom in nine of ten, but about one magnetic run in fifty ended in another state."}, "notes": ["A learned potential took the relaxation's first steps, and DFT finished it. No distortion of lower symmetry was looked for, except any that an order of spins or orbitals brings, so the crystal may be unstable against one.", "The values with spin–orbit coupling rest on a further run, with no atom moved. All the others leave it out.", "The hull is built from a list of measured and predicted phases of these elements, in the same method. Most of those were relaxed by a learned potential and then loosely by DFT, which in a few left the potential's cell as it was.", "A label such as Cd1 counts that element's sites, in the structure's order.", "Our list of phases has no other structure of this formula, so none was compared.", "The gap in r²SCAN is typically 20 to 30% too narrow, by our tests."], "structure": {"cell": {"a": 5.81, "c": 11.054}, "sites": [["Cd", "2a", 0, 0, 0], ["Cd", "2c", 0, 0.5, 0.25], ["Sn", "2b", 0, 0, 0.5], ["Si", "2d", 0, 0.5, 0.75], ["P", "8g", 0.2231, 0.2709, 0.6338]], "relaxed_in": "r²SCAN", "before_relaxation": {"source": "a calculated one, made by putting other elements into a structure from the Materials Project or the Crystallography Open Database and relaxing it with the learned potential PET-OMat", "space_group": "I-4", "cell": {"a": 5.838, "c": 11.198}, "sites": [["Cd", "2a", 0, 0, 0], ["Cd", "2c", 0, 0.5, 0.25], ["Sn", "2b", 0, 0, 0.5], ["Si", "2d", 0, 0.5, 0.75], ["P", "8g", 0.2232, 0.2716, 0.6339]]}}, "values": {"formation_energy_eV_per_atom": -0.231, "energy_above_hull_meV_per_atom": 4, "cohesive_energy_eV_per_atom": 3.18, "band_gap_eV": 1.58, "gap_is_direct": true, "least_direct_gap_eV": 1.58, "density_g_per_cm3": 4.41, "volume_Å3_per_atom": 23.32, "magnetic_order": "none", "formation_energy_with_spin_orbit_eV_per_atom": -0.23, "band_gap_with_spin_orbit_eV": 1.57, "least_direct_gap_with_spin_orbit_eV": 1.57, "dimensions_of_bonding": 3, "is_polar": false, "nearest_neighbours_Å": {"Si–P": 2.26, "Sn–P": 2.52, "Cd–P": 2.56}, "neighbours": {"Cd1": "4 P at 2.56 Å [CdP₄ tetrahedron]", "Cd2": "4 P at 2.59 Å [CdP₄ tetrahedron, angles 104 to 121°]", "Sn": "4 P at 2.52 Å [SnP₄ tetrahedron]", "Si": "4 P at 2.26 Å [SiP₄ tetrahedron]", "P": "1 Si at 2.26 Å, 1 Sn at 2.52 Å and 2 Cd at 2.56 and 2.59 Å"}, "lowest_mixture_of_other_formulas": [{"formula": "CdSiP2", "space_group": "I-42d", "share_of_atoms": 0.5, "formation_energy_eV_per_atom": -0.29, "structure_is_from": "the Materials Project"}, {"formula": "CdSnP2", "space_group": "I-42d", "share_of_atoms": 0.5, "formation_energy_eV_per_atom": -0.179, "structure_is_from": "the Materials Project"}], "energy_above_that_mixture_meV_per_atom": 4}, "notes_on_the_results": {"notes": ["Through its 4 P, each Cd shares corners with 4 Cd (Cd–P–Cd 102°), 4 Sn and 4 Si. Through its 4 P, Sn shares corners with 8 Cd and 4 Si. Through its 4 P, Si shares corners with 8 Cd and 4 Sn.", "The formation energy is relative to hcp Cd, grey Sn, diamond Si and black P (measured enthalpies usually start from red P or else from white P, which lies higher).", "No moments survive from a start with parallel spins.", "The band gap is direct, at Γ."]}, "run_times": {"relaxation_and_ground_state": ["The learned potential PET-MAD, first guess at the structure, which DFT may not use (8 atoms): 10 s on 4 vCPUs (Intel Xeon).", "r²SCAN single point, 3 runs (8 atoms): from 5 s (32 k-points) to 12 s (4×4×4 k-mesh, spin-polarised) on 4 vCPUs (AMD EPYC), summing to 27 s.", "r²SCAN relaxation (8 atoms, 4×4×4 k-mesh, 4 steps): 11 s on 4 vCPUs (AMD EPYC).", "r²SCAN single point with band energies, 2 runs (8 atoms, 4×4×4 k-mesh): 8 s (bands at 3 k-points) and 11 s (bands at 62 k-points) on 4 vCPUs (AMD EPYC).", "r²SCAN+SOC single point with band energies (8 atoms, 32 k-points, bands at 8 k-points): 13 s on 4 vCPUs (AMD EPYC).", "Together these used 5.3 vCPU-minutes."]}}